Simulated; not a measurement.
{"material": "P2₁/m HfTe₃(001) on P6₃/mmc Ta₃AlC₂(0001)", "family": "joints between two conductors", "design": {"substrate": "Ta3AlC2", "film": "HfTe3", "fit": 1}, "method": "One abrupt interface between two stoichiometric slabs in vacuum, at 0 K, with the film strained to the substrate. Indices are on the axes of each space group's standard setting. Each crystal was relaxed beforehand in r²SCAN+rVV10 in VASP. The learned potential PET-MAD ranked its faces and endings, and with D3 chose the arrangement, and but for magnetic metals and some other magnets set the film's thinning and inner displacements and each slab's far face, which DFT holds as they are. r²SCAN+rVV10 in our DFT code (PAW, 480 eV, dipole correction) relaxed up to 6 Å on each side of the interface, and the same atoms of each slab alone, for up to three pairs of endings. The values are those of the pair with the highest work of separation less the cost of its two cuts, which is the potential's less what the bare slabs gain in DFT.", "check_against_measurements": {"summary": "The works were compared with published values for 30 pairs. The 6 pairs of solid elements, whose values rest on estimated surface energies, were 0.27 J/m² off (root mean square), but the 24 of a metal on a carbide, nitride or boride, mostly measured as liquid drops and then raised by 28% (the median by which the solid metals' calculated surface energies exceed their liquids' measured surface tensions), were 1.3 J/m² too high on average, and their differences hardly beat predicting none (1.15 against 1.26 J/m²). The work functions of 41 faces, nearly all of elements, were 0.31 eV off, and 0.11 eV too low on average. Works between other compounds, and the distance, are unchecked. About a fifth of the library was added after this comparison: most of its magnets, ordered alloys and semimetals, every crystal of over 24 atoms, and those with Pr, Nd or a noble gas.", "properties": {"work of separation": {"bar": "missed, with an error in a change of 1.18 J/m², against a bar of 0.45 and 1.44 for predicting no change", "least_change_taken_as_resolved": "1.45 J/m²"}, "contact potential": {"bar": "missed, with an error in a change of 0.41 eV, against a bar of 0.30 and 0.82 for predicting no change", "least_change_taken_as_resolved": "0.45 eV"}}}, "warnings": ["Nothing tests how far the two crystals would react in time, or whether this interface could be grown. Other faces, endings or oxygen contents can give very different values."], "substrate": {"formula": "Ta3AlC2", "space_group": "P6_3/mmc", "lattice_lengths_A": [3.081, 3.081, 19.154], "face": "(0001)", "cells_in_the_ending": 1, "outer_planes_before_relaxing": "Ta, C at 1.3 Å, Ta at 2.6 Å", "on_the_relaxed_bare_face": "each element's outermost atom lies at a depth of 0.0 Å for Ta, 1.2 Å for C and 7.3 Å for Al", "bare_work_function_eV": 5.07}, "film": {"formula": "HfTe3", "space_group": "P2_1/m", "lattice_lengths_A": [5.902, 3.93, 10.174], "face": "(001)", "cells_in_the_ending": 1, "outer_planes_before_relaxing": "Te₂, Hf at 1.7 Å, Te at 2.8 Å", "on_the_relaxed_bare_face": "each element's outermost atom lies at a depth of 0.0 Å for Te and 1.7 Å for Hf", "note": "The lattice lengths are the unstrained crystal's, and the bare levels the strained film's.", "bare_work_function_eV": 4.81}, "fit": "4 cells of HfTe₃(001) on 12 of Ta₃AlC₂(0001), with [100] along [11-20], in 98.7 Å² and 208 atoms; the film is strained by +4.4% and +1.8% in the plane and −1.2% along its normal", "values": {"work_of_separation_J_per_m2": 2.11, "shortest_distance_across_A": 2.75, "contact_potential_eV": -0.27}, "standard_errors": {}, "definitions": {"work_of_separation_J_per_m2": "The energy to part the interface into two relaxed slabs, with the film still strained.", "shortest_distance_across_A": "The shortest distance between an atom of the substrate and one of the film.", "contact_potential_eV": "The film's work function less the substrate's, on the bare faces that join."}, "search": ["the learned potential PET-MAD, with D3's dispersion, relaxed 32 placings of 2 pairs of endings, and has a work of separation of 2.30 J/m² for this one", "Ta₃AlC₂ ends, before relaxing and in one cell of its face, in Ta, C at 1.3 Å, Ta at 2.6 Å", "HfTe₃ ends, before relaxing and in one cell of its face, in Te₂, Hf at 1.7 Å, Te at 2.8 Å"], "other_endings": ["in the same DFT with Ta₃AlC₂ ending in Al, Ta at 2.2 Å, which ranks 0.92 J/m² behind: contact potential +0.60 eV and work of separation 1.23 J/m², with a bare work function of 4.20 eV for Ta₃AlC₂ and Te–Al nearest across (its joined cell's furthest atom, of Te, moved 0.51 Å)"], "bonding": "shortest distance across 2.75 Å (Te–Ta, the film's atom first); contacts within 1.17 times their covalent radii and 0.7 Å of both atoms' shortest: Te–Ta 20.3 per nm² at 2.75–3.37 Å", "structure": {"cell_A": [[-6.163, 0.0, 0.0], [0.0, -16.011, 0.0], [0.0, 0.0, 50.4]], "symbols": "Al Ta C Ta C Ta Al Ta C Ta C Ta Al Ta C Ta C Ta Al Ta C Ta C Ta Al Ta C Ta C Ta Al Ta C Ta C Ta Al Ta C Ta C Ta Al Ta C Ta C Ta Al Ta C Ta C Ta Al Ta C Ta C Ta Al Ta C Ta C Ta Al Ta C Ta C Ta Al Ta C Ta C Ta Al Ta C Ta C Ta Al Ta C Ta C Ta Al Ta C Ta C Ta Al Ta C Ta C Ta Al Ta C Ta C Ta Al Ta C Ta C Ta Al Ta C Ta C Ta Al Ta C Ta C Ta Al Ta C Ta C Ta Al Ta C Ta C Ta Al Ta C Ta C Ta Te Te Hf Te Te Hf Te Te Te Te Hf Te Te Hf Te Te Te Te Hf Te Te Hf Te Te Te Te Hf Te Te Hf Te Te Te Te Hf Te Te Hf Te Te Te Te Hf Te Te Hf Te Te Te Te Hf Te Te Hf Te Te Te Te Hf Te Te Hf Te Te", "substrate_atoms": 144, "positions_from_the_learned_potential_A": [[-4.62, -13.35, 7.31], [-4.63, -11.56, 9.5], [-3.08, -12.45, 10.75], [-4.62, -13.34, 12.06], [-4.62, -11.56, 13.37], [-3.08, -12.45, 14.63], [-4.62, -13.34, 16.85], [-3.08, -12.45, 19.06], [-4.62, -11.57, 20.31], [-4.62, -13.34, 21.64], [-3.08, -12.44, 22.94], [-4.62, -11.51, 24.16], [-1.54, -13.35, 7.31], [-1.54, -11.56, 9.5], [-0.0, -12.45, 10.75], [-1.54, -13.34, 12.06], [-1.54, -11.56, 13.37], [-6.16, -12.45, 14.63], [-1.54, -13.34, 16.85], [-6.16, -12.45, 19.06], [-1.54, -11.57, 20.3], [-1.53, -13.33, 21.64], [-6.16, -12.43, 22.94], [-1.55, -11.54, 24.2], [-3.08, -10.68, 7.31], [-3.08, -8.89, 9.5], [-1.54, -9.78, 10.75], [-3.08, -10.67, 12.06], [-3.08, -8.89, 13.37], [-1.54, -9.78, 14.63], [-3.08, -10.67, 16.85], [-1.54, -9.78, 19.06], [-3.08, -8.9, 20.31], [-3.07, -10.7, 21.61], [-1.54, -9.79, 22.89], [-3.08, -8.91, 24.1], [-4.62, -8.01, 7.31], [-4.63, -6.23, 9.5], [-3.08, -7.12, 10.75], [-4.62, -8.01, 12.06], [-4.62, -6.23, 13.37], [-3.08, -7.12, 14.63], [-4.62, -8.01, 16.85], [-3.08, -7.12, 19.06], [-4.62, -6.22, 20.3], [-4.62, -7.98, 21.6], [-3.08, -7.13, 22.94], [-4.62, -6.28, 24.23], [-6.16, -10.68, 7.31], [-0.0, -8.89, 9.5], [-4.62, -9.78, 10.75], [-6.16, -10.67, 12.06], [-0.0, -8.89, 13.37], [-4.62, -9.78, 14.63], [-6.16, -10.67, 16.85], [-4.62, -9.78, 19.06], [-6.16, -8.9, 20.31], [-0.01, -10.7, 21.61], [-4.62, -9.78, 22.87], [-6.16, -8.92, 24.1], [-1.54, -8.01, 7.31], [-1.54, -6.23, 9.5], [-0.0, -7.12, 10.75], [-1.54, -8.01, 12.06], [-1.54, -6.23, 13.37], [-0.0, -7.12, 14.63], [-1.54, -8.01, 16.85], [-0.0, -7.12, 19.06], [-1.54, -6.22, 20.3], [-1.54, -7.99, 21.59], [-6.16, -7.13, 22.94], [-1.54, -6.26, 24.17], [-3.08, -5.34, 7.31], [-3.08, -3.56, 9.5], [-1.54, -4.45, 10.75], [-3.08, -5.34, 12.06], [-3.08, -3.56, 13.37], [-1.54, -4.45, 14.63], [-3.08, -5.34, 16.85], [-1.54, -4.45, 19.06], [-3.08, -3.56, 20.32], [-3.09, -5.35, 21.63], [-1.54, -4.47, 22.93], [-3.08, -3.57, 24.11], [-4.62, -2.67, 7.31], [-4.63, -0.89, 9.5], [-3.08, -1.78, 10.75], [-4.62, -2.67, 12.06], [-4.62, -0.89, 13.37], [-3.08, -1.78, 14.63], [-4.62, -2.67, 16.85], [-3.08, -1.78, 19.06], [-4.62, -0.89, 20.32], [-4.62, -2.66, 21.63], [-3.08, -1.78, 22.95], [-4.62, -0.86, 24.19], [-6.16, -5.34, 7.31], [-0.0, -3.56, 9.5], [-4.62, -4.45, 10.75], [-6.16, -5.34, 12.06], [-0.0, -3.56, 13.37], [-4.62, -4.45, 14.63], [-6.16, -5.34, 16.85], [-4.62, -4.45, 19.06], [-6.16, -3.56, 20.32], [-6.15, -5.35, 21.63], [-4.62, -4.47, 22.95], [-0.0, -3.57, 24.1], [-1.54, -2.67, 7.31], [-1.54, -0.89, 9.5], [-0.0, -1.78, 10.75], [-1.54, -2.67, 12.06], [-1.54, -0.89, 13.37], [-6.16, -1.78, 14.63], [-1.54, -2.67, 16.85], [-6.16, -1.78, 19.06], [-1.54, -0.88, 20.32], [-1.54, -2.65, 21.63], [-6.16, -1.78, 22.95], [-1.54, -0.86, 24.17], [-3.08, -0.01, 7.31], [-3.08, -14.23, 9.5], [-1.54, -15.12, 10.75], [-3.08, 0.0, 12.06], [-3.08, -14.23, 13.37], [-1.54, -15.12, 14.63], [-3.08, 0.0, 16.85], [-1.54, -15.12, 19.06], [-3.08, -14.23, 20.32], [-3.08, -0.01, 21.65], [-1.54, -15.11, 22.97], [-3.08, -14.2, 24.16], [-6.16, -0.01, 7.31], [-0.0, -14.23, 9.5], [-4.62, -15.12, 10.75], [0.0, 0.0, 12.06], [-0.0, -14.23, 13.37], [-4.62, -15.12, 14.63], [0.0, 0.0, 16.85], [-4.62, -15.12, 19.06], [-6.16, -14.23, 20.32], [-6.16, -0.0, 21.65], [-4.62, -15.12, 22.97], [-6.16, -14.19, 24.16], [-4.66, -13.68, 43.09], [-1.25, -13.69, 43.04], [-6.01, -11.68, 41.38], [-2.98, -11.68, 40.32], [-6.04, -13.68, 39.24], [-3.0, -13.68, 38.18], [-1.58, -11.72, 36.55], [-4.35, -11.64, 36.45], [-6.15, -13.73, 33.15], [-2.76, -13.63, 33.06], [-1.34, -11.68, 31.44], [-4.54, -11.69, 30.18], [-1.42, -13.72, 29.24], [-4.66, -13.8, 28.15], [-3.1, -11.72, 26.57], [-6.15, -11.74, 26.53], [-4.66, -9.67, 43.09], [-1.25, -9.69, 43.04], [-6.01, -7.68, 41.38], [-2.98, -7.67, 40.32], [-6.04, -9.68, 39.24], [-3.0, -9.68, 38.18], [-1.58, -7.71, 36.55], [-4.35, -7.64, 36.45], [-6.15, -9.73, 33.15], [-2.76, -9.63, 33.06], [-1.34, -7.67, 31.44], [-4.52, -7.73, 30.31], [-1.41, -9.65, 29.22], [-4.66, -9.63, 28.13], [-3.07, -7.45, 26.49], [-0.02, -7.44, 26.46], [-4.66, -5.67, 43.09], [-1.25, -5.69, 43.04], [-6.01, -3.67, 41.38], [-2.98, -3.67, 40.32], [-6.04, -5.68, 39.24], [-3.0, -5.67, 38.18], [-1.58, -3.71, 36.55], [-4.35, -3.64, 36.45], [-6.15, -5.73, 33.15], [-2.76, -5.63, 33.06], [-1.34, -3.67, 31.44], [-4.52, -3.66, 30.39], [-1.42, -5.7, 29.36], [-4.63, -5.66, 28.3], [-3.05, -3.65, 26.87], [-0.01, -3.65, 26.83], [-4.66, -1.67, 43.09], [-1.25, -1.68, 43.04], [-6.01, -15.68, 41.38], [-2.98, -15.68, 40.32], [-6.04, -1.68, 39.24], [-3.0, -1.67, 38.18], [-1.58, -15.72, 36.55], [-4.35, -15.65, 36.45], [-6.15, -1.72, 33.15], [-2.76, -1.63, 33.06], [-1.34, -15.68, 31.44], [-4.52, -15.64, 30.34], [-1.42, -1.64, 29.35], [-4.64, -1.65, 28.3], [-3.07, -15.87, 26.46], [-0.02, -15.88, 26.43]], "relaxed_positions_A": [[-4.62, -13.35, 7.31], [-4.63, -11.56, 9.5], [-3.08, -12.45, 10.75], [-4.62, -13.34, 12.06], [-4.62, -11.56, 13.37], [-3.08, -12.45, 14.63], [-4.62, -13.34, 16.85], [-3.08, -12.45, 19.06], [-4.62, -11.57, 20.32], [-4.62, -13.35, 21.64], [-3.08, -12.46, 22.95], [-4.62, -11.52, 24.18], [-1.54, -13.35, 7.31], [-1.54, -11.56, 9.5], [-0.0, -12.45, 10.75], [-1.54, -13.34, 12.06], [-1.54, -11.56, 13.37], [-6.16, -12.45, 14.63], [-1.54, -13.34, 16.85], [-6.16, -12.45, 19.06], [-1.54, -11.57, 20.32], [-1.54, -13.36, 21.64], [-6.16, -12.45, 22.95], [-1.55, -11.53, 24.19], [-3.08, -10.68, 7.31], [-3.08, -8.89, 9.5], [-1.54, -9.78, 10.75], [-3.08, -10.67, 12.06], [-3.08, -8.89, 13.37], [-1.54, -9.78, 14.63], [-3.08, -10.67, 16.85], [-1.54, -9.78, 19.06], [-3.08, -8.9, 20.32], [-3.08, -10.68, 21.62], [-1.54, -9.78, 22.92], [-3.09, -8.95, 24.18], [-4.62, -8.01, 7.31], [-4.63, -6.23, 9.5], [-3.08, -7.12, 10.75], [-4.62, -8.01, 12.06], [-4.62, -6.23, 13.37], [-3.08, -7.12, 14.63], [-4.62, -8.01, 16.85], [-3.08, -7.12, 19.06], [-4.62, -6.23, 20.32], [-4.62, -8.01, 21.64], [-3.08, -7.14, 22.96], [-4.62, -6.25, 24.25], [-6.16, -10.68, 7.31], [-0.0, -8.89, 9.5], [-4.62, -9.78, 10.75], [-6.16, -10.67, 12.06], [0.0, -8.89, 13.37], [-4.62, -9.78, 14.63], [-6.16, -10.67, 16.85], [-4.62, -9.78, 19.06], [-6.16, -8.9, 20.32], [-0.0, -10.68, 21.62], [-4.62, -9.77, 22.92], [-6.16, -8.95, 24.18], [-1.54, -8.01, 7.31], [-1.54, -6.23, 9.5], [-0.0, -7.12, 10.75], [-1.54, -8.01, 12.06], [-1.54, -6.23, 13.37], [0.0, -7.12, 14.63], [-1.54, -8.01, 16.85], [0.0, -7.12, 19.06], [-1.54, -6.23, 20.33], [-1.54, -8.02, 21.63], [-6.16, -7.14, 22.96], [-1.54, -6.24, 24.19], [-3.08, -5.34, 7.31], [-3.08, -3.56, 9.5], [-1.54, -4.45, 10.75], [-3.08, -5.34, 12.06], [-3.08, -3.56, 13.37], [-1.54, -4.45, 14.63], [-3.08, -5.34, 16.85], [-1.54, -4.45, 19.06], [-3.08, -3.56, 20.33], [-3.08, -5.34, 21.65], [-1.54, -4.47, 22.94], [-3.07, -3.58, 24.15], [-4.62, -2.67, 7.31], [-4.63, -0.89, 9.5], [-3.08, -1.78, 10.75], [-4.62, -2.67, 12.06], [-4.62, -0.89, 13.37], [-3.08, -1.78, 14.63], [-4.62, -2.67, 16.85], [-3.08, -1.78, 19.06], [-4.62, -0.89, 20.33], [-4.62, -2.67, 21.66], [-3.08, -1.79, 22.96], [-4.62, -0.86, 24.22], [-6.16, -5.34, 7.31], [-0.0, -3.56, 9.5], [-4.62, -4.45, 10.75], [-6.16, -5.34, 12.06], [0.0, -3.56, 13.37], [-4.62, -4.45, 14.63], [-6.16, -5.34, 16.85], [-4.62, -4.45, 19.06], [-6.16, -3.56, 20.33], [-6.16, -5.34, 21.65], [-4.62, -4.46, 22.97], [-0.01, -3.58, 24.14], [-1.54, -2.67, 7.31], [-1.54, -0.89, 9.5], [-0.0, -1.78, 10.75], [-1.54, -2.67, 12.06], [-1.54, -0.89, 13.37], [-6.16, -1.78, 14.63], [-1.54, -2.67, 16.85], [-6.16, -1.78, 19.06], [-1.54, -0.89, 20.33], [-1.54, -2.68, 21.64], [-6.17, -1.78, 22.96], [-1.54, -0.86, 24.17], [-3.08, -0.01, 7.31], [-3.08, -14.23, 9.5], [-1.54, -15.12, 10.75], [-3.08, 0.0, 12.06], [-3.08, -14.23, 13.37], [-1.54, -15.12, 14.63], [-3.08, 0.0, 16.85], [-1.54, -15.12, 19.06], [-3.08, -14.24, 20.33], [-3.08, -0.01, 21.66], [-1.54, -15.1, 22.97], [-3.09, -14.22, 24.22], [-6.16, -0.01, 7.31], [-0.0, -14.23, 9.5], [-4.62, -15.12, 10.75], [0.0, 0.0, 12.06], [0.0, -14.23, 13.37], [-4.62, -15.12, 14.63], [0.0, 0.0, 16.85], [-4.62, -15.12, 19.06], [-6.16, -14.24, 20.33], [-6.16, -0.01, 21.66], [-4.62, -15.11, 22.98], [-6.15, -14.21, 24.23], [-4.69, -13.73, 43.12], [-1.28, -13.74, 43.07], [-6.04, -11.73, 41.41], [-3.0, -11.73, 40.35], [-6.07, -13.74, 39.27], [-3.03, -13.73, 38.21], [-1.61, -11.77, 36.58], [-4.38, -11.69, 36.48], [-6.18, -13.78, 33.18], [-2.79, -13.69, 33.09], [-1.37, -11.73, 31.46], [-4.54, -11.71, 30.11], [-1.43, -13.79, 29.29], [-4.65, -13.9, 28.14], [-3.11, -11.83, 26.59], [-6.16, -11.9, 26.54], [-4.69, -9.73, 43.12], [-1.28, -9.74, 43.07], [-6.04, -7.73, 41.41], [-3.0, -7.72, 40.35], [-6.07, -9.73, 39.27], [-3.03, -9.73, 38.21], [-1.61, -7.76, 36.58], [-4.38, -7.69, 36.48], [-6.18, -9.78, 33.18], [-2.79, -9.68, 33.09], [-1.37, -7.72, 31.46], [-4.53, -7.82, 30.28], [-1.42, -9.69, 29.21], [-4.69, -9.63, 27.96], [-3.08, -7.39, 26.54], [-0.03, -7.36, 26.5], [-4.69, -5.72, 43.12], [-1.28, -5.74, 43.07], [-6.04, -3.72, 41.41], [-3.0, -3.72, 40.35], [-6.07, -5.73, 39.27], [-3.03, -5.72, 38.21], [-1.61, -3.76, 36.58], [-4.38, -3.69, 36.48], [-6.18, -5.78, 33.18], [-2.79, -5.68, 33.09], [-1.37, -3.72, 31.46], [-4.52, -3.72, 30.47], [-1.42, -5.74, 29.41], [-4.64, -5.66, 28.34], [-3.04, -3.68, 26.94], [0.0, -3.68, 26.89], [-4.69, -1.72, 43.12], [-1.28, -1.73, 43.07], [-6.04, -15.73, 41.41], [-3.0, -15.73, 40.35], [-6.07, -1.73, 39.27], [-3.03, -1.72, 38.21], [-1.61, -15.77, 36.58], [-4.38, -15.7, 36.48], [-6.18, -1.78, 33.18], [-2.79, -1.68, 33.09], [-1.37, -15.73, 31.46], [-4.52, -15.68, 30.39], [-1.42, -1.7, 29.42], [-4.63, -1.75, 28.37], [-3.07, -15.97, 26.56], [-0.01, -16.0, 26.53]], "largest_force_eV_per_A": 0.053}, "run_times": ["structure search with the learned potential PET-MAD and D3 (208 atoms): 293 s on 16 vCPUs (AMD EPYC).", "r²SCAN+rVV10 relaxation of a slab in our DFT code, 5 runs (64 to 208 atoms): 166 to 2,613 s each on 16 vCPUs (AMD EPYC, Intel Xeon).", "r²SCAN+rVV10 single point of a slab in our DFT code, 2 runs (208 atoms): 364 to 403 s each on 60 vCPUs (Intel Xeon).", "r²SCAN+rVV10 single point of a slab in our DFT code, 3 runs (64 to 144 atoms): 189 to 219 s each on 16 vCPUs (AMD EPYC, Intel Xeon)."]}